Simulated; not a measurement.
{"formula": "Ca3Mn2Cu2As4", "space_group": "P-3m1", "property": "effective masses", "method": {"name": "r²SCAN without spin–orbit coupling or phonons, as the bare bands' conductivity masses, averaged over each edge's carriers at 300 K", "program": "The DFT code and BoltzTraP2 26.3.1", "known_error": "Our tests don't cover masses that fail their checks, or that are from a gap under 0.1 eV."}, "notes": ["Carrier masses, by BoltzTraP2 on the DFT code's bands in r²SCAN without spin–orbit coupling, whose gap is 0.06 eV. They are averaged over the carriers in all of a band edge's valleys at 300 K, with one relaxation time. The figures in these notes are only a guide, and aren't given as values.", "The remaining notes are on the crystal's structure and ground state.", "A non-collinear magnetic order, of which none was calculated, may be lower.", "r²SCAN can choose the wrong magnetic order, or give one to a crystal that really has none."], "caution": "Some of these results are doubtful; see the notes after them.", "structure": {"cell": {"a": 4.181, "c": 14.942}, "sites": [["Ca", "1a", 0, 0, 0], ["Ca", "2c", 0, 0, 0.2652], ["Mn", "2d", "1/3", "2/3", 0.4447], ["Cu", "2d", "1/3", "2/3", 0.8662], ["As", "2d", "1/3", "2/3", 0.1324], ["As", "2d", "1/3", "2/3", 0.6134]], "relaxed_in": "r²SCAN", "starting_structure": "a calculated one from the Alexandria database"}, "values": {"electron_mass_mₑ": null, "hole_mass_mₑ": null}, "ground_state": {"method": "r²SCAN", "program": "dft", "energy_above_hull_meV_per_atom": 1, "magnetic_order": "antiferromagnetic"}, "notes_on_the_results": {"notes": ["Electrons, whose edge lies at L: 0.88 mₑ in the ab plane and 8.36 along c, with a harmonic mean of 1.25. Their density-of-states mass, with all bands and valleys, is 3.24 mₑ. At the edge's own wavevector, the next band of its spin lies 0.27 eV higher. Among the states within 0.1 eV of the edge, that vertical distance falls to about 0.21 eV.", "Holes, whose edge lies at Γ: 0.19 mₑ in the ab plane and 1.63 along c, with a harmonic mean of 0.26. Their density-of-states mass, with all bands and valleys, is 0.54 mₑ. Two bands of one spin meet at the edge, to within 5 meV.", "With a gap under 0.1 eV the masses are unsure, since a slight error in the levels could close it, or change a light mass greatly.", "The remaining notes are on the crystal's structure and ground state.", "Calculated moments can open a gap as narrow as this crystal's in one that is really a metal, as r²SCAN's do in TaSe₂, though a real gap may also be wider."]}, "run_times": {"this_property": ["r²SCAN single point with band energies, 6 runs (11 atoms, 576 k-points, spin-polarised): from 30 s (bands at 36 k-points) to 92 s (bands at 320 k-points) on 16 vCPUs (AMD EPYC), summing to 5.5 min.", "BoltzTraP2, band interpolation and Boltzmann transport (11 atoms, 12 bands, 445 irreducible k-points): 47 s on 4 vCPUs (AMD EPYC).", "Together these used 90 vCPU-minutes."]}}